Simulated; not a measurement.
{"formula": "CsTmMo2O8", "space_group": "P-3m1", "property": "orbital make-up of the electronic states", "method": {"name": "r²SCAN, with Löwdin's projections of the states", "program": "our DFT code", "known_error": "In our tests on 61 crystals, our DFT code and VASP agreed within 0.05 eV on a centre and 1 point on a share nine times in ten, but another choice of orbitals often changes a share by 10 to 60% of itself, and typically moves a centre by 0.1 eV, or by 0.3 for an early metal's d and 0.7 for a metal's p."}, "notes": ["Our DFT code projects the states on free atoms' orbitals, made orthogonal by Löwdin's method, and our own script averages over energy, so counts and shares are approximate.", "A shell's centre is the mean energy of the middle 80% of its filled states, over all its element's atoms, and its marks are the means around their 10% and 90% points. Its count includes its share of the bonds, so a formally empty shell has one too.", "What a shell has below the lowest energy that is counted, as in the 2s bands of N, O and F, is left out, so its count can be short.", "Energies are from the valence-band top, and states are counted down to −12 eV, or −17 for Cs 5p. A shell may have gaps between its marks, so its centre is a mean and needn't be a level. Weight in a distant band can pull a mark far out, and the centre too.", "The shares of the highest filled and the lowest empty state are means over any states that are degenerate with them. Those within 0.3 eV can differ, since a flatter band nearby can outweigh that state.", "The rest of the states lies in shells that aren't named, such as most elements' outer s, or in no orbital, as between the atoms. Most metals' empty p shells aren't projected on, so their neighbours' counts and shares take in part of that weight.", "The empty d shell of Cs isn't projected on, so the other atoms' shares take in part of that weight.", "The d shell of Tm is wide enough to take in part of the neighbours' states, so its weight in the filled states can be too high.", "These states are calculated without spin–orbit coupling, which would split Cs 5p.", "The remaining notes are on the crystal's structure and ground state.", "Tm is calculated as trivalent, with its 4f electrons held in the core, so their moment and levels are left out. Its PAW file is pslibrary's, regenerated with an added f projector that was set by agreement with VASP.", "Tm's empty 4f level may really lie below the conduction band, and narrow the gap.", "The gap in r²SCAN is usually too narrow, unless a real 4f level lies inside it."], "structure": {"cell": {"a": 5.96, "c": 8.162}, "sites": [["Cs", "1a", 0, 0, 0], ["Tm", "1b", 0, 0, 0.5], ["Mo", "2d", "1/3", "2/3", 0.2682], ["O", "2d", "1/3", "2/3", 0.0572], ["O", "6i", 0.1698, 0.8302, 0.3375]], "relaxed_in": "r²SCAN", "starting_structure": "a calculated one from the Open Quantum Materials Database"}, "values": {"filled_shells": {"Cs 5p": {"electrons_per_atom": 6.0, "centre_eV": -5.37, "lower_mark_eV": -5.5, "upper_mark_eV": -4.4}, "Tm 5d": {"electrons_per_atom": 1.1, "centre_eV": -2.41, "lower_mark_eV": -3.9, "upper_mark_eV": -0.8}, "Mo 4d": {"electrons_per_atom": 3.4, "centre_eV": -3.2, "lower_mark_eV": -3.9, "upper_mark_eV": -2.6}, "O 2p": {"electrons_per_atom": 4.8, "centre_eV": -1.52, "lower_mark_eV": -3.6, "upper_mark_eV": -0.2}}, "shares_within_0.3_eV_of_the_valence_band_top_percent": {"O 2p": 98, "the rest": 2}, "shares_within_0.3_eV_of_the_conduction_band_bottom_percent": {"Mo 4d": 54, "O 2p": 29, "Tm 5d": 13, "the rest": 5}, "shares_of_the_highest_filled_state_percent": {"O 2p": 99, "the rest": 1}, "shares_of_the_lowest_empty_state_percent": {"Mo 4d": 55, "O 2p": 24, "Tm 5d": 16, "the rest": 4}}, "ground_state": {"method": "r²SCAN", "program": "our DFT code", "energy_above_hull_meV_per_atom": 14, "magnetic_order_without_4f_moments": "none"}, "notes_on_the_results": {"notes": ["The highest energy at which Cs 5p holds most of the states is −5.28 eV, and the next band begins 1.15 eV above that.", "The remaining notes are on the crystal's structure and ground state.", "The crystal lies 14 meV per atom above another structure of this formula, one from the Materials Project in space group P2/c."]}, "run_times": {"this_property": ["Our DFT code, r²SCAN single point with density of states (12 atoms, 75 k-points, 847-point k-mesh for the density of states): 15 s on 16 vCPUs (Intel Xeon)."]}}